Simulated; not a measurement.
{"material": "amorphous Ta₀.₇Sr₀.₃O₂.₀₅ on Ge", "family": "amorphous insulators on silicon, germanium and other cubic channels", "design": {"channel": "Ge", "host": "Ta", "guest": "Sr", "share": 0.3, "nitrogen": 0}, "what": "one periodic stack of amorphous Ta₀.₇Sr₀.₃O₂.₀₅ and Ge(001), with two interfaces", "formula": "Sr12Ta28Ge88O98", "method": "A stack is periodic, with two abrupt interfaces on Ge(001), and has no native oxide, interlayer, hydrogen or fixed charge. The insulator has just enough extra anions to take the electrons of the faces' cut bonds. The insulator was melted and quenched between the faces by the learned potential PET-MAD, with every mass set to 25 u, under restraints that keep the channel whole, its back bonds free of anions, the anions apart and the film unpolarised. Then r²SCAN relaxed it for up to about eight steps at one k-point, with the channel's inner planes held, and lined up the two sides by the potentials at their atoms. The insulator's edges are medians over 6 cells of the glass alone, which PET-MAD quenched and r²SCAN relaxed. They are from PBE0 with 1/ε∞ of exact exchange, in one snapshot of PET-MAD's zero-point and 300 K vibrations. The channel's edges are HSE06's at r²SCAN's lattice, with the valence edge raised as spin–orbit coupling raises r²SCAN's. The code is our DFT code, but for the channel's lattice and spin–orbit shift and the glass's ε∞, which are VASP's.", "check_against_measurements": {"summary": "This method failed its check, against internal photoemission from one group on 12 channels and photoemission from seven groups on silicon. Between channels, a change in the insulator's conduction edge over the channel's valence edge was 0.68 eV off (root mean square), where 0.5 was allowed and predicting no change gives 0.70. A change of insulator was 0.69 eV off for electrons, against 0.64, and 0.87 for holes, against 0.92. Without silica, both were about twice as far off as predicting no change. Against internal photoemission, the conduction edges of insulators other than silica lay 0.5 eV too low on silicon, on average, and 0.5 eV too high on germanium. Barriers for holes were 0.7 eV too high on average, and Al₂O₃'s and HfO₂'s on silicon 0.9 to 2.3 eV too high. Nine of the alloy channels weren't compared, SiGe among them. The channel's gap, which the barrier for electrons subtracts, is unchecked, as are the density, the permittivity and the bonds.", "properties": {}}, "caveats": ["The potential feels no long-range field, and it sets where the ions near the interface end up, and so the interface's dipole. Melting eight pairs again in r²SCAN moved their mean barriers by up to 0.7 eV, and the standard errors leave that out.", "A stack has a gap if r²SCAN gives it over 0.3 eV at its one k-point. The others are averaged in, and the mean is unsound if they are the majority.", "By our own rule, a cell is partly crystallised if its cations' strongest Bragg peak is over half a perfect crystal's. Glassy ones have 0.15 to 0.4 of it, and some lie between.", "The hybrid's gaps of these glasses can miss those of real films by about 2 eV either way. Silica's is 9.9 eV against a measured 8.9 (Afanas'ev and Stesmans, 2000)."], "this_stack": {"electron_barrier_ev": 2.182, "hole_barrier_ev": 3.329, "r2scan_gap_at_one_k_point_ev": 0.848}, "mean_of_all_stacks": {"electron_barrier_ev": 2.226, "hole_barrier_ev": 3.285, "percent_with_a_gap": 100.0}, "partly_crystallised": false, "strongest_bragg_peak_of_the_cations": 0.211, "mean_atom_of_the_channel_faces": {"bonds_to_insulator_anions": 2.125, "bonds_to_insulator_cations": 0.0, "bonds_along_the_face": 0.0, "share_with_under_four_bonds": 0.0}, "largest_force_left_ev_angstrom": 0.099, "quench_ps": 14.4, "structure_from_learned_potential": {"lattice_angstrom": [[11.361, 0.0, 0.0], [0.0, 11.361, 0.0], [0.0, 0.0, 34.999]], "sites_fractional": [["Ge", 0.0196, 0.0386, 0.4026], ["Ge", 0.2492, 0.2536, 0.4207], ["Ge", 0.0442, 0.5361, 0.4007], ["Ge", 0.2479, 0.7395, 0.3956], ["Ge", 0.4532, 0.9411, 0.4086], ["Ge", 0.7505, 0.2217, 0.4105], ["Ge", 0.5138, 0.5309, 0.4024], ["Ge", 0.7496, 0.722, 0.4065], ["Ge", 0.1478, 0.3761, 0.3674], ["Ge", 0.3616, 0.1179, 0.3733], ["Ge", 0.1229, 0.8831, 0.3647], ["Ge", 0.3811, 0.6253, 0.3572], ["Ge", 0.6269, 0.3681, 0.3715], ["Ge", 0.8733, 0.1282, 0.3615], ["Ge", 0.6266, 0.8692, 0.3692], ["Ge", 0.8817, 0.6208, 0.3627], ["Ge", 0.0067, 0.2582, 0.3259], ["Ge", 0.2509, 0.0035, 0.3252], ["Ge", 0.999, 0.7547, 0.3245], ["Ge", 0.253, 0.4977, 0.3223], ["Ge", 0.4966, 0.244, 0.33], ["Ge", 0.7463, 0.9961, 0.3255], ["Ge", 0.5082, 0.7566, 0.323], ["Ge", 0.7486, 0.492, 0.3262], ["Ge", 0.125, 0.125, 0.284], ["Ge", 0.375, 0.375, 0.284], ["Ge", 0.125, 0.625, 0.284], ["Ge", 0.375, 0.875, 0.284], ["Ge", 0.625, 0.125, 0.284], ["Ge", 0.875, 0.375, 0.284], ["Ge", 0.625, 0.625, 0.284], ["Ge", 0.875, 0.875, 0.284], ["Ge", 0.0, 0.0, 0.2435], ["Ge", 0.25, 0.25, 0.2435], ["Ge", 0.0, 0.5, 0.2435], ["Ge", 0.25, 0.75, 0.2435], ["Ge", 0.5, 0.0, 0.2435], ["Ge", 0.75, 0.25, 0.2435], ["Ge", 0.5, 0.5, 0.2435], ["Ge", 0.75, 0.75, 0.2435], ["Ge", 0.125, 0.375, 0.2029], ["Ge", 0.375, 0.125, 0.2029], ["Ge", 0.125, 0.875, 0.2029], ["Ge", 0.375, 0.625, 0.2029], ["Ge", 0.625, 0.375, 0.2029], ["Ge", 0.875, 0.125, 0.2029], ["Ge", 0.625, 0.875, 0.2029], ["Ge", 0.875, 0.625, 0.2029], ["Ge", 0.0, 0.25, 0.1623], ["Ge", 0.25, 0.0, 0.1623], ["Ge", 0.0, 0.75, 0.1623], ["Ge", 0.25, 0.5, 0.1623], ["Ge", 0.5, 0.25, 0.1623], ["Ge", 0.75, 0.0, 0.1623], ["Ge", 0.5, 0.75, 0.1623], ["Ge", 0.75, 0.5, 0.1623], ["Ge", 0.125, 0.125, 0.1217], ["Ge", 0.375, 0.375, 0.1217], ["Ge", 0.125, 0.625, 0.1217], ["Ge", 0.375, 0.875, 0.1217], ["Ge", 0.625, 0.125, 0.1217], ["Ge", 0.875, 0.375, 0.1217], ["Ge", 0.625, 0.625, 0.1217], ["Ge", 0.875, 0.875, 0.1217], ["Ge", 0.9948, 0.0042, 0.0811], ["Ge", 0.2522, 0.2538, 0.0812], ["Ge", 0.0076, 0.4948, 0.0791], ["Ge", 0.2488, 0.7467, 0.0807], ["Ge", 0.4993, 0.0016, 0.0822], ["Ge", 0.7624, 0.2402, 0.0821], ["Ge", 0.4994, 0.5025, 0.0781], ["Ge", 0.7431, 0.7532, 0.0796], ["Ge", 0.1427, 0.3752, 0.0359], ["Ge", 0.3815, 0.1313, 0.0434], ["Ge", 0.1208, 0.8772, 0.044], ["Ge", 0.366, 0.631, 0.0352], ["Ge", 0.6375, 0.3628, 0.0455], ["Ge", 0.8814, 0.126, 0.0352], ["Ge", 0.6121, 0.8835, 0.0378], ["Ge", 0.8761, 0.6244, 0.043], ["Ge", 0.0532, 0.2148, 0.9971], ["Ge", 0.2482, 0.007, 0.008], ["Ge", 0.9675, 0.7809, 0.0058], ["Ge", 0.2435, 0.514, 0.988], ["Ge", 0.524, 0.2388, 0.0034], ["Ge", 0.7315, 0.0132, 0.9959], ["Ge", 0.4437, 0.8053, 0.9969], ["Ge", 0.7611, 0.4862, 0.0052], ["O", 0.7536, 0.695, 0.9413], ["Ta", 0.3739, 0.4778, 0.7515], ["O", 0.584, 0.1935, 0.8177], ["O", 0.8915, 0.7363, 0.5757], ["O", 0.579, 0.0222, 0.672], ["O", 0.0314, 0.1536, 0.5019], ["Sr", 0.2252, 0.5278, 0.6475], ["Ta", 0.4616, 0.1836, 0.5654], ["O", 0.173, 0.9014, 0.749], ["O", 0.342, 0.9161, 0.9776], ["O", 0.5319, 0.8004, 0.6381], ["O", 0.8147, 0.7222, 0.691], ["O", 0.7206, 0.6721, 0.5177], ["O", 0.6248, 0.6277, 0.4224], ["Ta", 0.6073, 0.6259, 0.946], ["O", 0.7698, 0.1145, 0.8744], ["Ta", 0.9161, 0.0409, 0.4938], ["O", 0.1264, 0.09, 0.8747], ["O", 0.0213, 0.4833, 0.9074], ["O", 0.1734, 0.687, 0.8924], ["O", 0.8704, 0.3449, 0.794], ["Sr", 0.3489, 0.644, 0.8589], ["Ta", 0.0099, 0.3099, 0.4667], ["O", 0.1533, 0.165, 0.7205], ["O", 0.9332, 0.7321, 0.8933], ["O", 0.2582, 0.4059, 0.7139], ["O", 0.4446, 0.7744, 0.5487], ["O", 0.9458, 0.9701, 0.9151], ["O", 0.2551, 0.624, 0.7421], ["O", 0.5067, 0.9511, 0.456], ["O", 0.1027, 0.3519, 0.6581], ["O", 0.1534, 0.1006, 0.98], ["O", 0.412, 0.8448, 0.8813], ["O", 0.0307, 0.6273, 0.67], ["Sr", 0.319, 0.0394, 0.8997], ["O", 0.6733, 0.4641, 0.8046], ["Sr", 0.7752, 0.0598, 0.6987], ["O", 0.9816, 0.4611, 0.4402], ["O", 0.568, 0.6966, 0.8529], ["O", 0.0182, 0.2888, 0.9548], ["Ta", 0.451, 0.3964, 0.481], ["O", 0.659, 0.955, 0.7464], ["Ta", 0.516, 0.7096, 0.5891], ["O", 0.9765, 0.3787, 0.5112], ["O", 0.3133, 0.1416, 0.5732], ["O", 0.808, 0.4387, 0.8774], ["O", 0.7737, 0.1158, 0.5008], ["O", 0.4511, 0.5648, 0.7942], ["Ta", 0.525, 0.9025, 0.7684], ["O", 0.4966, 0.7486, 0.952], ["O", 0.4356, 0.0446, 0.7677], ["O", 0.6606, 0.82, 0.581], ["O", 0.6112, 0.7333, 0.7685], ["O", 0.5491, 0.0232, 0.8972], ["Ta", 0.1123, 0.3268, 0.7078], ["O", 0.7851, 0.6426, 0.8212], ["O", 0.0978, 0.1626, 0.4225], ["Sr", 0.5922, 0.6959, 0.6985], ["Ta", 0.9232, 0.6158, 0.7092], ["Sr", 0.1867, 0.3081, 0.864], ["O", 0.0365, 0.4647, 0.7362], ["O", 0.3816, 0.8159, 0.802], ["Sr", 0.9578, 0.7823, 0.8268], ["O", 0.4176, 0.5273, 0.5184], ["O", 0.3891, 0.6047, 0.608], ["Ta", 0.6127, 0.9531, 0.6278], ["Ta", 0.9658, 0.0829, 0.8761], ["O", 0.1235, 0.6024, 0.9729], ["Ta", 0.4415, 0.1878, 0.797], ["Sr", 0.9301, 0.8121, 0.6377], ["Ta", 0.4189, 0.4686, 0.5704], ["O", 0.1676, 0.7072, 0.8027], ["O", 0.2215, 0.4545, 0.793], ["O", 0.3932, 0.2871, 0.4428], ["Sr", 0.5148, 0.7267, 0.4861], ["O", 0.6594, 0.1167, 0.4337], ["Ta", 0.4198, 0.3667, 0.9177], ["O", 0.5536, 0.0685, 0.5922], ["Ta", 0.0719, 0.0186, 0.7261], ["Ta", 0.2813, 0.7808, 0.7629], ["Ta", 0.1074, 0.5626, 0.7802], ["Ta", 0.8425, 0.8429, 0.9288], ["Ta", 0.7809, 0.7964, 0.5438], ["O", 0.3553, 0.8193, 0.4239], ["O", 0.3337, 0.1726, 0.8349], ["O", 0.1481, 0.6415, 0.4199], ["O", 0.6753, 0.9061, 0.5053], ["O", 0.9342, 0.0388, 0.7509], ["O", 0.9934, 0.7686, 0.9563], ["O", 0.4177, 0.8193, 0.7309], ["O", 0.7252, 0.8499, 0.8884], ["O", 0.9414, 0.9852, 0.444], ["O", 0.4934, 0.3287, 0.592], ["O", 0.3622, 0.4331, 0.8728], ["O", 0.9354, 0.9988, 0.8321], ["Sr", 0.7974, 0.5194, 0.4803], ["O", 0.8283, 0.7192, 0.4476], ["O", 0.6082, 0.3895, 0.4795], ["O", 0.9932, 0.5329, 0.8185], ["O", 0.7894, 0.2431, 0.9363], ["O", 0.2633, 0.4363, 0.5831], ["O", 0.0216, 0.9673, 0.6802], ["O", 0.909, 0.9161, 0.5268], ["O", 0.3955, 0.3143, 0.5276], ["O", 0.3134, 0.4862, 0.945], ["O", 0.7351, 0.9906, 0.9453], ["O", 0.6238, 0.5683, 0.9953], ["Ta", 0.6672, 0.1428, 0.915], ["O", 0.1795, 0.3207, 0.4641], ["O", 0.9609, 0.2574, 0.8794], ["Ta", 0.5655, 0.8782, 0.8706], ["O", 0.4234, 0.3258, 0.7663], ["O", 0.846, 0.8742, 0.9894], ["Ta", 0.902, 0.3571, 0.9215], ["O", 0.8023, 0.491, 0.7179], ["O", 0.5891, 0.93, 0.8199], ["O", 0.6132, 0.1336, 0.9777], ["O", 0.3147, 0.244, 0.9168], ["O", 0.7162, 0.2345, 0.7384], ["O", 0.5594, 0.263, 0.9056], ["Ta", 0.8274, 0.48, 0.8278], ["Sr", 0.7581, 0.089, 0.8023], ["Sr", 0.1784, 0.2843, 0.544], ["O", 0.4724, 0.5288, 0.7149], ["O", 0.8584, 0.2613, 0.4455], ["O", 0.5761, 0.5638, 0.5743], ["O", 0.4284, 0.5285, 0.445], ["O", 0.7737, 0.9579, 0.635], ["O", 0.942, 0.2643, 0.7123], ["Ta", 0.055, 0.6399, 0.9215], ["O", 0.828, 0.4619, 0.9607], ["O", 0.9875, 0.6824, 0.7535], ["Ta", 0.6223, 0.0448, 0.4838], ["Ta", 0.8307, 0.342, 0.7414], ["Ta", 0.6079, 0.6229, 0.8077], ["O", 0.4619, 0.3428, 0.9745], ["O", 0.5236, 0.1263, 0.5162], ["O", 0.5542, 0.5113, 0.9145]]}, "structure_after_r2scan": {"lattice_angstrom": [[11.361, 0.0, 0.0], [0.0, 11.361, 0.0], [0.0, 0.0, 34.999]], "sites_fractional": [["Ge", 0.0158, 0.0397, 0.4018], ["Ge", 0.24, 0.256, 0.4185], ["Ge", 0.0418, 0.5399, 0.4008], ["Ge", 0.2457, 0.7409, 0.3953], ["Ge", 0.4487, 0.9434, 0.4071], ["Ge", 0.746, 0.2259, 0.4088], ["Ge", 0.5141, 0.535, 0.4013], ["Ge", 0.7486, 0.7263, 0.4068], ["Ge", 0.1434, 0.3805, 0.3673], ["Ge", 0.3563, 0.1173, 0.3734], ["Ge", 0.1213, 0.8852, 0.3648], ["Ge", 0.3799, 0.628, 0.3568], ["Ge", 0.6237, 0.3705, 0.3711], ["Ge", 0.8704, 0.13, 0.3611], ["Ge", 0.6243, 0.8715, 0.3699], ["Ge", 0.8789, 0.6248, 0.3628], ["Ge", 0.0062, 0.2585, 0.3254], ["Ge", 0.2503, 0.0029, 0.3244], ["Ge", 0.9991, 0.7548, 0.3241], ["Ge", 0.2529, 0.4979, 0.3219], ["Ge", 0.4945, 0.2427, 0.3295], ["Ge", 0.7452, 0.9959, 0.3249], ["Ge", 0.5093, 0.7578, 0.3226], ["Ge", 0.7488, 0.4931, 0.3259], ["Ge", 0.125, 0.125, 0.284], ["Ge", 0.375, 0.375, 0.284], ["Ge", 0.125, 0.625, 0.284], ["Ge", 0.375, 0.875, 0.284], ["Ge", 0.625, 0.125, 0.284], ["Ge", 0.875, 0.375, 0.284], ["Ge", 0.625, 0.625, 0.284], ["Ge", 0.875, 0.875, 0.284], ["Ge", 0.0, 0.0, 0.2435], ["Ge", 0.25, 0.25, 0.2435], ["Ge", 0.0, 0.5, 0.2435], ["Ge", 0.25, 0.75, 0.2435], ["Ge", 0.5, 0.0, 0.2435], ["Ge", 0.75, 0.25, 0.2435], ["Ge", 0.5, 0.5, 0.2435], ["Ge", 0.75, 0.75, 0.2435], ["Ge", 0.125, 0.375, 0.2029], ["Ge", 0.375, 0.125, 0.2029], ["Ge", 0.125, 0.875, 0.2029], ["Ge", 0.375, 0.625, 0.2029], ["Ge", 0.625, 0.375, 0.2029], ["Ge", 0.875, 0.125, 0.2029], ["Ge", 0.625, 0.875, 0.2029], ["Ge", 0.875, 0.625, 0.2029], ["Ge", 0.0, 0.25, 0.1623], ["Ge", 0.25, 0.0, 0.1623], ["Ge", 0.0, 0.75, 0.1623], ["Ge", 0.25, 0.5, 0.1623], ["Ge", 0.5, 0.25, 0.1623], ["Ge", 0.75, 0.0, 0.1623], ["Ge", 0.5, 0.75, 0.1623], ["Ge", 0.75, 0.5, 0.1623], ["Ge", 0.125, 0.125, 0.1217], ["Ge", 0.375, 0.375, 0.1217], ["Ge", 0.125, 0.625, 0.1217], ["Ge", 0.375, 0.875, 0.1217], ["Ge", 0.625, 0.125, 0.1217], ["Ge", 0.875, 0.375, 0.1217], ["Ge", 0.625, 0.625, 0.1217], ["Ge", 0.875, 0.875, 0.1217], ["Ge", 0.9935, 0.0039, 0.0812], ["Ge", 0.2514, 0.2546, 0.0816], ["Ge", 0.006, 0.4954, 0.0795], ["Ge", 0.2488, 0.7457, 0.0811], ["Ge", 0.4995, 0.0011, 0.0825], ["Ge", 0.7622, 0.2407, 0.0824], ["Ge", 0.4992, 0.5025, 0.0786], ["Ge", 0.7428, 0.7527, 0.0797], ["Ge", 0.139, 0.3746, 0.0362], ["Ge", 0.3805, 0.1311, 0.0439], ["Ge", 0.1196, 0.8752, 0.0445], ["Ge", 0.3652, 0.6286, 0.0352], ["Ge", 0.6349, 0.3618, 0.0457], ["Ge", 0.8784, 0.1242, 0.0347], ["Ge", 0.6114, 0.882, 0.0377], ["Ge", 0.8751, 0.6239, 0.0423], ["Ge", 0.0497, 0.214, 0.998], ["Ge", 0.2459, 0.0064, 0.0096], ["Ge", 0.9673, 0.7804, 0.0064], ["Ge", 0.2395, 0.5135, 0.9895], ["Ge", 0.5225, 0.2374, 0.0038], ["Ge", 0.7278, 0.0128, 0.9965], ["Ge", 0.4425, 0.8036, 0.9983], ["Ge", 0.757, 0.4866, 0.0058], ["O", 0.7526, 0.6943, 0.9438], ["Ta", 0.3654, 0.4787, 0.75], ["O", 0.5757, 0.1936, 0.8173], ["O", 0.8735, 0.7345, 0.5742], ["O", 0.5724, 0.0155, 0.6714], ["O", 0.0227, 0.1531, 0.5011], ["Sr", 0.212, 0.5272, 0.6443], ["Ta", 0.4557, 0.1879, 0.5643], ["O", 0.1645, 0.9028, 0.7476], ["O", 0.3409, 0.9141, 0.9798], ["O", 0.5216, 0.8011, 0.6361], ["O", 0.8067, 0.7252, 0.69], ["O", 0.7052, 0.6735, 0.516], ["O", 0.6246, 0.6292, 0.4225], ["Ta", 0.605, 0.6252, 0.9468], ["O", 0.7655, 0.1133, 0.8744], ["Ta", 0.9103, 0.0389, 0.4925], ["O", 0.1204, 0.089, 0.8742], ["O", 0.0184, 0.481, 0.9082], ["O", 0.1727, 0.6835, 0.8939], ["O", 0.8651, 0.3431, 0.7931], ["Sr", 0.3433, 0.6438, 0.8578], ["Ta", 0.0035, 0.3144, 0.4659], ["O", 0.144, 0.1659, 0.7191], ["O", 0.9306, 0.7293, 0.8939], ["O", 0.2487, 0.4075, 0.7126], ["O", 0.4284, 0.7791, 0.5469], ["O", 0.9416, 0.968, 0.9143], ["O", 0.2475, 0.626, 0.7414], ["O", 0.4967, 0.9604, 0.455], ["O", 0.0951, 0.3496, 0.656], ["O", 0.1502, 0.0997, 0.9817], ["O", 0.4097, 0.841, 0.8818], ["O", 0.0202, 0.627, 0.6682], ["Sr", 0.3166, 0.0391, 0.8968], ["O", 0.6676, 0.4614, 0.8035], ["Sr", 0.7689, 0.0563, 0.6974], ["O", 0.9791, 0.4682, 0.4412], ["O", 0.5624, 0.6937, 0.8514], ["O", 0.0145, 0.2858, 0.955], ["Ta", 0.4423, 0.4004, 0.4787], ["O", 0.6529, 0.9552, 0.7463], ["Ta", 0.5009, 0.7133, 0.5868], ["O", 0.9741, 0.3777, 0.5115], ["O", 0.3077, 0.1437, 0.5717], ["O", 0.8056, 0.4366, 0.8771], ["O", 0.7694, 0.1173, 0.4983], ["O", 0.4433, 0.5637, 0.7931], ["Ta", 0.5185, 0.9018, 0.7681], ["O", 0.4946, 0.7474, 0.9532], ["O", 0.4304, 0.0448, 0.7676], ["O", 0.6462, 0.8251, 0.5782], ["O", 0.6036, 0.7319, 0.7677], ["O", 0.5458, 0.0209, 0.8964], ["Ta", 0.1036, 0.3268, 0.7059], ["O", 0.7783, 0.6398, 0.8202], ["O", 0.0923, 0.1638, 0.4227], ["Sr", 0.5829, 0.6995, 0.6971], ["Ta", 0.9138, 0.617, 0.7078], ["Sr", 0.1806, 0.309, 0.8649], ["O", 0.0289, 0.4657, 0.7349], ["O", 0.372, 0.82, 0.8016], ["Sr", 0.9483, 0.7809, 0.8268], ["O", 0.4034, 0.5308, 0.5163], ["O", 0.3756, 0.609, 0.6058], ["Ta", 0.6051, 0.9534, 0.6259], ["Ta", 0.9598, 0.081, 0.8755], ["O", 0.1182, 0.601, 0.9742], ["Ta", 0.4346, 0.1896, 0.7957], ["Sr", 0.9242, 0.8125, 0.635], ["Ta", 0.4093, 0.4699, 0.568], ["O", 0.1593, 0.7084, 0.8018], ["O", 0.2138, 0.4557, 0.7915], ["O", 0.3837, 0.2901, 0.4413], ["Sr", 0.4995, 0.7308, 0.4833], ["O", 0.6532, 0.1218, 0.432], ["Ta", 0.4154, 0.3663, 0.9185], ["O", 0.5475, 0.0754, 0.5925], ["Ta", 0.0624, 0.0194, 0.7248], ["Ta", 0.2723, 0.783, 0.7623], ["Ta", 0.0996, 0.5635, 0.7787], ["Ta", 0.8398, 0.8404, 0.93], ["Ta", 0.7679, 0.7982, 0.5413], ["O", 0.3549, 0.8193, 0.4237], ["O", 0.3262, 0.1747, 0.8334], ["O", 0.1475, 0.6432, 0.4202], ["O", 0.6676, 0.9099, 0.5029], ["O", 0.9271, 0.0409, 0.7507], ["O", 0.992, 0.7686, 0.9565], ["O", 0.4113, 0.8193, 0.7307], ["O", 0.7191, 0.8436, 0.8896], ["O", 0.9361, 0.9843, 0.4428], ["O", 0.4859, 0.3332, 0.591], ["O", 0.3573, 0.4334, 0.8736], ["O", 0.9287, 0.9974, 0.8315], ["Sr", 0.787, 0.5232, 0.4778], ["O", 0.8248, 0.725, 0.4486], ["O", 0.5992, 0.3924, 0.4783], ["O", 0.9868, 0.5329, 0.8175], ["O", 0.7863, 0.24, 0.9366], ["O", 0.2541, 0.436, 0.5817], ["O", 0.0066, 0.9683, 0.6796], ["O", 0.8989, 0.916, 0.5265], ["O", 0.3898, 0.3197, 0.5269], ["O", 0.3069, 0.4818, 0.9463], ["O", 0.7322, 0.9876, 0.9457], ["O", 0.619, 0.5671, 0.9958], ["Ta", 0.6636, 0.1402, 0.9155], ["O", 0.1727, 0.3219, 0.4635], ["O", 0.9562, 0.2556, 0.8797], ["Ta", 0.5625, 0.875, 0.8705], ["O", 0.4167, 0.3268, 0.7644], ["O", 0.8459, 0.8734, 0.9896], ["Ta", 0.8984, 0.3551, 0.922], ["O", 0.7939, 0.4926, 0.7169], ["O", 0.5839, 0.9275, 0.8197], ["O", 0.6108, 0.131, 0.9778], ["O", 0.3118, 0.2422, 0.9165], ["O", 0.7102, 0.2335, 0.7376], ["O", 0.5557, 0.2601, 0.9066], ["Ta", 0.8219, 0.4772, 0.8273], ["Sr", 0.7512, 0.0899, 0.8018], ["Sr", 0.1697, 0.2837, 0.5423], ["O", 0.4649, 0.5307, 0.7138], ["O", 0.8522, 0.2699, 0.4439], ["O", 0.5624, 0.5671, 0.5724], ["O", 0.4244, 0.5337, 0.4434], ["O", 0.7659, 0.9571, 0.633], ["O", 0.9336, 0.267, 0.7111], ["Ta", 0.0527, 0.6376, 0.9223], ["O", 0.8228, 0.4594, 0.9611], ["O", 0.9792, 0.6827, 0.7521], ["Ta", 0.616, 0.0505, 0.4818], ["Ta", 0.8225, 0.3432, 0.7407], ["Ta", 0.6016, 0.6199, 0.8063], ["O", 0.4591, 0.3407, 0.9748], ["O", 0.5214, 0.1326, 0.5157], ["O", 0.5494, 0.5094, 0.9161]]}, "definitions": "The barrier for holes is the channel's valence edge less the insulator's, and that for electrons is the insulator's conduction edge less the channel's. By our own rule, the glass's valence edge passes over one filled level for every 20 anions, which in oxides usually puts it 0.2 to 0.7 eV under the highest, and with nitrogen can put it further. Its conduction edge passes over up to as many empty levels that are spread over fewer than ten atoms.", "run_times": ["r²SCAN and HSE06 on the channel's crystal in our DFT code (8 atoms): 44 s on 16 vCPUs (Intel Xeon).", "melt, quench and vibrations of the glass with PET-MAD, 6 runs (97 atoms): 880 to 2,720 s each on 4 vCPUs (AMD EPYC, Intel Xeon).", "r²SCAN relaxation of the glass in our DFT code, 6 runs (97 atoms): 278 to 784 s each on 16 vCPUs (AMD EPYC, Intel Xeon).", "levels of the glass in our DFT code, once with HSE06 and twice with dielectric-dependent PBE0, 6 runs (97 atoms): 227 to 385 s each on 16 vCPUs (AMD EPYC, Intel Xeon).", "melt and quench of the insulator on the channel with PET-MAD, 10 runs (226 atoms): 531 to 2,724 s each on 16 vCPUs (AMD EPYC, Intel Xeon).", "r²SCAN relaxation of the stack in our DFT code, 10 runs (226 atoms): 193 to 867 s each on 16 vCPUs (AMD EPYC, Intel Xeon)."]}